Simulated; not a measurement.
{"formula": "SrCu2GeS4", "space_group": "Pmn2_1", "property": "band gap", "method": {"name": "HSE06, without phonons or spin–orbit coupling, but for the values that name the coupling", "program": "dft", "known_error": "In our tests on 80 compounds of Cu or Ag, HSE06 missed the measured gap by 0.35 eV on average, and was usually too narrow."}, "notes": ["Coordinates of k are in the reciprocal axes of the conventional cell."], "structure": {"cell": {"a": 8.662, "b": 6.229, "c": 6.295}, "sites": [["Sr", "2a", 0, 0.246, 0], ["Cu", "4b", 0.2502, 0.6912, 0.0043], ["Ge", "2a", 0, 0.8006, 0.4914], ["S", "2a", 0, 0.1542, 0.54], ["S", "2a", 0, 0.7625, 0.137], ["S", "4b", 0.1993, 0.6431, 0.6486]], "relaxed_in": "r²SCAN", "starting_structure": "a calculated one from the Alexandria database"}, "values": {"band_gap_eV": 2.42, "gap_type": "indirect", "valence_top_at": "zone-boundary point k = (0, 0.5, 0)", "conduction_bottom_at": "Γ", "least_direct_gap_eV": 2.49, "least_direct_gap_at": "Γ", "band_gap_with_spin_orbit_eV": 2.42}, "measured": ["Measured on Cu2SrGeS4 (trigonal): band gap 2.8 eV."], "ground_state": {"method": "r²SCAN", "program": "dft", "energy_above_hull_meV_per_atom": 53, "band_gap_eV": 1.5, "magnetic_order": "none"}, "notes_on_the_results": {"notes": ["Spin–orbit coupling doesn't change the gap in r²SCAN on this structure, and so is taken not to change HSE06's.", "The remaining notes are on the crystal's structure and ground state.", "The crystal lies 53 meV per atom above another structure of this formula, one from the Materials Project in space group P3_221."]}, "run_times": {"this_property": ["HSE06 single point with band energies (16 atoms, 36 k-points, bands at 8 k-points): 36 s on 16 vCPUs (AMD EPYC).", "r²SCAN+SOC single point with band energies (16 atoms, 36 k-points, with a search for the band edges over many further k-points): 87 s on 16 vCPUs (AMD EPYC).", "Together these used 33 vCPU-minutes.", "Of these, the runs added for a study of the band edges with spin–orbit coupling (methods run: r²SCAN+SOC) used 23 vCPU-minutes.", "A calculation may also rest on runs that weren't added for it."]}}